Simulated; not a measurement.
{"step": "N–H → bare N + H on a nearby anion", "site": "a dangling bond on N, backed by two Si", "place": "3.0 Å into the amorphous Si₃N₄ from interface 1, Si(001) under Si₃N₄", "stack": "Si₃N₄ on Si(001)", "series": ["the step X–H → bare X + H on a nearby anion (X is the site's own atom), at the dangling bonds in a stack of Si₃N₄ on Si(001)"], "model": "The clean cell has 253 atoms and is 11.5 × 11.5 Å in the plane. It repeats 19 Å of Si and 10 Å of amorphous Si₃N₄, with no vacuum. In the plane the Si has r²SCAN's lattice constant (a = 5.444 Å). The film is one small network of about 2.9 g/cm³, which stands in for the glass. 12% of its atoms are H, which its band edges and permittivity leave out. The channel's atoms with one, two and three bonds to N number 1, 6 and 2 at interface 1, and 2, 5 and 3 at interface 2. The cell has one twofold N atom and one fourfold N atom. The cell is one of 48 networks that were annealed by switching bonds under a model of springs, with 18 H atoms on chosen sorts of site. The learned potential PET-MAD relaxed the lowest, and r²SCAN chose among eight for a low energy, a clean gap, a small field in the channel and a usual density. The cell was aged until 47 anneals and pushes with PET-MAD proposed nothing that r²SCAN put 0.01 eV lower. r²SCAN then relaxed its atoms and its period. A real interface has many local structures, and this is only one.", "method": "Plane-wave PAW DFT in our DFT code, with waves that fade out about a cutoff of 510 eV and end at 561, the one k-point (¼, ¼, ¼) and 0.01 eV of Gaussian smearing. A model of springs sketched routes for this step, with its possible partners and the sides from which they meet. A learned potential followed those, and proposed 2 routes. The meta-GGA r²SCAN took a single point at each one's top, and relaxed the ends of each, with all atoms free in a fixed lattice. It ran a climbing-image nudged elastic band of five inner images on 1 of them. The screened hybrid HSE06 then relaxed that route's ends and band again. The values in the double range-separated hybrid HISS are single points on HSE06's structures. The values in the GGA RPBE are single points on r²SCAN's structures. The periodic images of each stage's fitted dipole are removed by this study's own model of layered dielectrics. Every functional's start, top and end were solved with a search for lower electronic states. This is one step at one site of one model, and another mechanism can be lower. The energies have no vibrations, tunnelling or temperature.", "known_errors": "Against 10 measured activation energies of H₂'s reaction with dangling bonds and of the H's loss, with zero-point terms, HSE06 was 0.35 eV off on average (16% of their size). That missed our marks, but beat predicting no change between like cases. The others' mean misses were: HISS 0.36 eV (17%), r²SCAN 0.39 eV (18%). At the Si and Ge of a channel, its barriers counted from H₂ in the gas were on average 0.33 eV too low (21%), and its energies to free an H atom 0.48 eV too high (18%). Some of the measured barriers count from H₂ dissolved in the oxide, which could move that first error by 0.1 eV (6%) either way. Those are all in Si, SiGe, SiC or SiO₂, and no other material's, passivant's or step's energy was checked. In 162 cases drawn at random, a wider search from another seed found a top over 0.1 eV lower in r²SCAN for 11, by up to 1.05 eV (65% of its barrier). In 124 cases, VASP's r²SCAN barrier on the same structures differed by 0.01 eV on average (0.9%).", "conventions": "The reaction energy is the end's less the start's. Each is this route's own local minimum, with the reactants or the products side by side, and their lowest form can lie well under it. Atoms keep their numbers in the clean stack, but for added ones and the site's own H, which follow those, and z runs across the layers. Each near atom is given in one periodic image, so a bond may cross the cell's edge. An IAO charge is an atom's charge in our DFT code's intrinsic atomic orbitals.", "bonds_in_HSE06": {"broken": ["N143–H254"], "formed": ["N231–H254"]}, "barrier_eV": {"HSE06": 1.99, "HISS": 2.15, "r²SCAN": 1.95, "RPBE": 1.85}, "reverse_barrier_eV": {"HSE06": 1.1, "HISS": 1.21, "r²SCAN": 1.12, "RPBE": 1.03}, "reaction_energy_eV": {"HSE06": 0.89, "HISS": 0.94, "r²SCAN": 0.83, "RPBE": 0.82}, "agreement_of_the_functionals": {"spread_of_the_barrier": "0.30 eV, or 15% of HSE06's barrier", "all_give_the_reaction_energy_one_sign": true}, "paths": {"HSE06": {"distance_along_it_angstrom": [0.0, 0.59, 1.24, 1.8, 2.25, 2.7, 3.19], "uncorrected_energy_eV": [0.0, 0.12, 0.77, 1.99, 1.45, 1.0, 0.89], "lengths_angstrom": {"N143–H254": [1.01, 1.01, 1.04, 1.46, 2.0, 2.49, 2.78], "N231–H254": [2.78, 2.4, 1.81, 1.23, 1.03, 1.02, 1.02]}}, "r²SCAN": {"distance_along_it_angstrom": [0.0, 0.54, 1.16, 1.78, 2.29, 2.73, 3.19], "uncorrected_energy_eV": [0.0, 0.11, 0.68, 1.95, 1.32, 0.93, 0.83], "lengths_angstrom": {"N143–H254": [1.01, 1.02, 1.03, 1.47, 2.08, 2.54, 2.78], "N231–H254": [2.77, 2.44, 1.88, 1.24, 1.03, 1.02, 1.02]}}}, "hydrogen's_vibrations_in_r²SCAN": {"moving_atoms_with_all_others_held": ["H254"], "harmonic_modes_per_cm": {"start": [653, 983, 3403], "top": ["1459i", 1310, 1701], "end": [971, 1099, 3258]}, "zero_point_energy_to_add_eV": {"barrier": {"H": -0.126, "D": -0.089}, "reverse_barrier": {"H": -0.144, "D": -0.102}, "reaction_energy": {"H": 0.018, "D": 0.013}}}, "rates": {"about": "Estimates as (kT/h) exp(−barrier/kT), with any zero-point term above, and with no entropy or tunnelling. They are for atoms that already lie as at that end, so the supply of a reactant isn't in them. A barrier under 0.15 eV has none, nor has a path with no top between its ends, or an end that is held or that lies over a dip. The isotope ratio is from the harmonic partition functions of the modes above. An error of 0.1 eV is a factor of 18 at 125 °C, and of 6 at 400 °C.", "forward at 125 °C": {"log10_per_second": {"HSE06": -10.7, "HISS": -12.7, "r²SCAN": -10.2, "RPBE": -8.9}, "spread_in_decades": 3.8, "rate_over_that_with_D_for_every_moving_H": 3.3}, "forward at 400 °C": {"log10_per_second": {"HSE06": -0.8, "HISS": -2.0, "r²SCAN": -0.5, "RPBE": 0.2}, "spread_in_decades": 2.2, "rate_over_that_with_D_for_every_moving_H": 2.2}, "reverse at 125 °C": {"log10_per_second": {"HSE06": 0.8, "HISS": -0.6, "r²SCAN": 0.6, "RPBE": 1.7}, "spread_in_decades": 2.3, "rate_over_that_with_D_for_every_moving_H": 3.6}, "reverse at 400 °C": {"log10_per_second": {"HSE06": 6.0, "HISS": 5.2, "r²SCAN": 5.8, "RPBE": 6.5}, "spread_in_decades": 1.3, "rate_over_that_with_D_for_every_moving_H": 2.3}}, "electrons_in_HSE06": {"gap of Si, eV": 1.13, "start": {"iao_charges": {"H254": 0.32, "N143": -1.05, "N231": -1.11}}, "top": {"iao_charges": {"H254": 0.32, "N143": -1.14, "N231": -1.04}}, "end": {"iao_charges": {"H254": 0.32, "N143": -1.18, "N231": -0.93}}}, "ends_in_HSE06": {"start": [{"atom": "H254", "bonds_angstrom": {"N143": 1.01}}, {"atom": "N143", "bonds_angstrom": {"H254": 1.01, "Si166": 1.702, "Si163": 1.727}, "bond_angles_degrees": [103.1, 115.4, 116.0]}, {"atom": "N231", "bonds_angstrom": {"Si182": 1.705, "Si166": 1.795, "Si183": 1.805}, "bond_angles_degrees": [102.5, 105.7, 114.1]}], "end": [{"atom": "H254", "bonds_angstrom": {"N231": 1.021}}, {"atom": "N143", "bonds_angstrom": {"Si166": 1.628, "Si163": 1.666}, "bond_angles_degrees": [101.3]}, {"atom": "N231", "bonds_angstrom": {"H254": 1.021, "Si182": 1.744, "Si183": 1.887, "Si166": 1.994}, "bond_angles_degrees": [102.4, 103.9, 105.7, 110.8, 113.7, 119.8]}]}, "near_atoms_in_HSE06_angstrom": {"start": {"H254": [1.18, -0.95, 0.27], "N231": [-1.2, 0.43, -0.15], "N143": [0.43, -1.64, 0.33], "Si166": [-1.06, -1.04, 0.88], "H150": [0.79, 1.93, -0.28], "Si183": [-1.18, 0.09, -1.92], "Si163": [0.02, -2.44, -1.14], "H128": [1.02, -0.07, -2.52], "N127": [0.3, 0.64, -2.59], "N245": [-1.33, -1.64, -1.9], "N149": [1.29, 2.49, 0.4], "Si182": [-2.77, 0.98, 0.2], "N232": [-1.13, -0.8, 2.58], "H148": [-0.92, 1.19, 2.92], "N230": [-2.25, -2.36, 0.48], "N234": [3.05, -1.69, -0.25], "N218": [-3.61, -0.41, -0.51], "Si181": [-2.88, -1.85, -1.07], "N222": [1.3, -2.41, -2.38], "N204": [-2.94, 1.34, 1.79], "H142": [-1.34, 3.51, -0.45], "N201": [-2.58, 0.69, -2.78], "N141": [-1.35, 3.66, 0.56], "N224": [-0.24, -4.03, -0.62], "Si193": [2.96, -3.15, 0.66]}, "top, those over 0.1 Å from the start": {"H254": [0.0, 0.0, 0.0], "N143": [0.43, -1.37, 0.28], "Si166": [-1.09, -1.2, 0.93], "H150": [0.87, 2.11, -0.45], "Si183": [-1.21, 0.05, -2.01], "Si163": [0.09, -2.33, -1.08], "N224": [-0.16, -3.93, -0.53]}, "end, those over 0.1 Å from the start": {"H254": [-0.37, 1.0, 0.16], "Si166": [-0.99, -1.22, 0.93], "H150": [0.97, 2.34, -0.64], "Si163": [0.09, -2.39, -1.06], "H128": [1.08, 0.07, -2.35], "N218": [-3.5, -0.39, -0.52]}}, "run_times": ["r²SCAN relaxation in our DFT code (253 atoms): 48 s on 16 vCPUs (AMD EPYC).", "r²SCAN single point with a search for lower states in our DFT code, 4 runs (253 atoms): 81 to 369 s each on 16 vCPUs (AMD EPYC, Intel Xeon).", "sketches of the reaction's routes from a model of springs: 4 s on 2 vCPUs (AMD EPYC).", "searches for saddles and their ends with a learned potential, and not DFT (253 atoms): 13 s on one shared H100.", "r²SCAN single point in our DFT code, 2 runs (253 atoms): 61 to 66 s each on 16 vCPUs (Intel Xeon).", "r²SCAN relaxation of a reaction's end in our DFT code, 4 runs (253 atoms): 107 to 182 s each on 16 vCPUs (Intel Xeon).", "r²SCAN elastic band in our DFT code (253 atoms): 521 s on 16 vCPUs (AMD EPYC).", "HSE06 relaxation in our DFT code (253 atoms): 280 s on 16 vCPUs (AMD EPYC).", "HSE06 single point with a search for lower states in our DFT code, 4 runs (253 atoms): 389 to 1,232 s each on 32 vCPUs (AMD EPYC, Intel Xeon).", "HSE06 relaxation of a reaction's end in our DFT code, 2 runs (253 atoms): 214 to 350 s each on 16 vCPUs (AMD EPYC).", "HSE06 elastic band in our DFT code (253 atoms): 3,322 s on 32 vCPUs (Intel Xeon).", "HISS single point with a search for lower states in our DFT code, 4 runs (253 atoms): 376 to 2,248 s each on 32 vCPUs (AMD EPYC, Intel Xeon).", "RPBE single point with a search for lower states in our DFT code, 4 runs (253 atoms): 90 to 173 s each on 16 vCPUs (AMD EPYC, Intel Xeon).", "r²SCAN displacements of hydrogen in our DFT code, 3 runs (253 atoms): 131 to 216 s each on 16 vCPUs (AMD EPYC, AMD EPYC 9755)."]}